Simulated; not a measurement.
{"formula": "RbBeBr3", "space_group": "C2/m", "property": "refractive index and optical absorption", "method": {"name": "r²SCAN+rVV10 by independent particles, moved to HSE06's gap, without excitons, local fields, phonons or spin–orbit coupling", "program": "dft", "known_error": "In our tests on 54 crystals with direct gaps over 1.2 eV, it missed the refractive index measured below the gap by 3% on average, while Abbe numbers were about a quarter too high, and absorption near the edge was often only half the measured."}, "notes": ["The onsets rest on HSE06's gap, which is too narrow in such halides, and leave out excitons, which lower a real edge and so take back part of that error. In our tests on five, that gap lay from 1.5 eV under the measured edge of absorption to 0.3 above it.", "The remaining notes are on the crystal's structure and ground state.", "The gap of a halide in r²SCAN+rVV10 is typically 25 to 35% too narrow, by our tests."], "caution": "Some of these results are doubtful; see the notes after them.", "structure": {"cell": {"a": 11.406, "b": 9.34, "c": 5.536, "beta": 92.31}, "sites": [["Rb", "4i", 0.1739, 0, 0.7381], ["Be", "4g", 0, 0.344, 0], ["Br", "4i", 0.3968, 0, 0.212], ["Br", "8j", 0.1133, 0.2171, 0.2323]], "relaxed_in": "r²SCAN+rVV10", "starting_structure": "a calculated one from the Open Quantum Materials Database"}, "values": {"refractive_index_at_long_wavelengths": 1.75, "electronic_permittivity": 3.05, "refractive_index_at_589_nm": 1.77, "refractive_index_at_589_nm_by_polarisation": {"at 44° from c": 1.75, "at 46° from a": 1.78, "along b": 1.78}, "birefringence_at_long_wavelengths": 0.026, "birefringence_at_589_nm": 0.028, "abbe_number": 41, "onset_of_direct_absorption_at_1_per_μm_eV": 6.12, "onset_above_band_gap_eV": 0.15, "onset_of_direct_absorption_at_10_per_μm_eV": 6.82, "direct_absorption_at_589_nm_per_μm": 0, "efficiency_of_an_ideal_solar_cell_0.5_μm_thick_by_direct_absorption_percent": 0.0}, "ground_state": {"method": "r²SCAN+rVV10", "program": "dft", "energy_above_hull_meV_per_atom": 0, "magnetic_order": "none"}, "notes_on_the_results": {"notes": ["Every transition is moved up by 0.57 eV, which makes the least direct gap 5.99 eV, as in HSE06. That is also its band gap, to within 0.02 eV.", "The transition across r²SCAN+rVV10's least direct gap, at Γ, is allowed: its Kane energy 2|p|²/m is 2.54 eV, as a mean over polarisations.", "Some polarisation reaches 1 per μm at 6.01 eV, and at 6.31 eV all of them do, a spread of 0.30 eV. The first polarisation lies at 30° from a and the last at 37° from c, 86° apart.", "Up to 13 eV, the mean ε₂, smoothed by 0.1 eV, has a peak of 6.0 at 10.0 eV.", "Spin–orbit coupling, which is left out, narrows the band gap by 0.07 eV, and may move the onsets by as much."]}, "run_times": {"this_property": ["HSE06 single point with band energies (10 atoms, 16 k-points, bands at 2 k-points): 5 s on 16 vCPUs (AMD EPYC).", "r²SCAN+rVV10 single point with independent-particle optics (10 atoms, 54 k-points, 85 bands, k·p interpolation between the k-points): 29 s on 4 vCPUs (AMD EPYC).", "r²SCAN+rVV10 single point with independent-particle optics (10 atoms, 54 k-points, 1 k-point for the optics, 29 empty bands): 25 s on 4 vCPUs (Intel Xeon).", "Together these used 4.9 vCPU-minutes."]}}